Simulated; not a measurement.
{"formula": "ZnFe2O4", "space_group": "Fd-3m", "property": "a calculation that gave no result", "of": {"calculation": "magnetocrystalline anisotropy", "settings": {"functional": "r2SCAN", "self-consistent": false}}, "method": {"name": "magnetocrystalline anisotropy, for the crystal as relaxed in r²SCAN+U (U = 2.5 eV on Fe)", "program": "dft"}, "notes": ["The remaining notes are on the crystal's structure and ground state.", "In our tests on oxides, the gap in r²SCAN with a U missed measured ones by 0.5 eV on average, and was about as often too wide as too narrow.", "r²SCAN+U can choose the wrong magnetic order, or give one to a crystal that really has none."], "structure": {"origin_choice": 2, "cell": {"a": 8.449}, "sites": [["Zn", "8a", 0.125, 0.125, 0.125], ["Fe", "16d", 0.5, 0.5, 0.5], ["O", "32e", 0.26, 0.26, 0.26]], "relaxed_in": "r²SCAN+U (U = 2.5 eV on Fe)", "starting_structure": "a measured one from the Crystallography Open Database"}, "ground_state": {"method": "r²SCAN+U", "program": "dft", "energy_above_hull_meV_per_atom": 0, "magnetic_order": "antiferromagnetic"}, "notes_on_the_results": {"notes": ["The anisotropy is not settled, since the spins' response to spin–orbit coupling comes out unstable. An unstable response may be the method's fault, or the calculated collinear order may be no minimum."]}, "run_times": {"this_calculation": ["r²SCAN single point with force-theorem magnetic anisotropy, stopped by an error, 3 runs (28 atoms, 32 k-points, spin-polarised): 56 to 92 s each on 16 vCPUs (AMD EPYC), summing to 3.5 min."]}}